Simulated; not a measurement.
{"formula": "Au2SiTe4", "space_group": "I-42m", "property": "Bader charges", "method": {"name": "r²SCAN+rVV10, with Bader's analysis of the density", "program": "our DFT code", "known_error": "In our tests on over 100 crystals, our DFT code's and VASP's mean charges of an element differed by 0.01 e in the median, and by about 0.3 e at most, in perchlorates, where our DFT code's match a calculation with all the electrons."}, "notes": ["A Bader charge is not an oxidation state: in a salt it's usually smaller, and in an alloy it also counts how the atoms share the space.", "Our own script averages the atoms' charges, and gives any maximum of the density on a bond between two like atoms of a non-metal or metalloid to those atoms.", "Electrons between the atoms, as in an electride, count as an atom's unless the density has a maximum there.", "The values leave out spin–orbit coupling."], "values": {"mean_charges_e": {"Au": -0.28, "Si": 0.78, "Te": -0.06}, "mean_basin_volumes_Å3": {"Au": 27.5, "Si": 17.0, "Te": 33.4}}, "structure": {"cell": {"a": 5.834, "c": 12.076}, "sites": [["Au", "4d", 0, 0.5, 0.25], ["Si", "2a", 0, 0, 0], ["Te", "8i", 0.2358, 0.2358, 0.3926]], "relaxed_in": "r²SCAN+rVV10", "starting_structure": "a calculated one from the Alexandria database"}, "ground_state": {"method": "r²SCAN+rVV10", "program": "our DFT code", "energy_above_hull_meV_per_atom": 104, "magnetic_order": "none"}, "run_times": {"this_property": ["Our DFT code, r²SCAN+rVV10 single point with Bader charges (7 atoms, 432 k-points): 18 s on 4 vCPUs (AMD EPYC)."]}}